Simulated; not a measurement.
{"material": "amorphous Zn₄₆Al₃₀In₁₇Hf₇ oxide", "family": "amorphous oxide semiconductors", "design": {"base": "Zn", "second": "Hf", "second_percent": 7, "third": "In", "third_percent": 17, "fourth": "Al", "fourth_percent": 30}, "nominal_atomic_percent": {"Al": 13.02, "Hf": 3.04, "In": 7.38, "O": 56.62, "Zn": 19.96}, "method": "One cell of this glass, which learned potentials quenched from the melt and DFT then relaxed. One cell's values scatter about the glass's. Springs kept the hot anions from pairing. So fast a quench leaves more disorder than a real glass has, and the composition may really crystallise or unmix. VASP then calculated the cells in r²SCAN+rVV10 at one k-point, without spin. A cell counts as relaxed if no force is over 0.15 eV/Å. A learned potential proposes how the ions follow a strain or a field, and directions in which it slides are pinned. That can leave one cell's modulus a fifth too high. The moduli are Voigt's averages, an upper bound. Neighbours are counted within 1.32 times the cation's usual distance to its three nearest anions, and their means are over the cations. The mean bond length averages each kind of bond's median. The formation energy is from the elements' crystals and molecules, whose runs had their own cutoff and k-meshes, with no correction. The electrons' responses are plain r²SCAN's. The spectrum is of independent electrons on a finer mesh, with the empty bands raised by HSE06's shift. Tauc's line is fitted where α is 30,000 to 200,000 per cm, and no gap is given where it ends well below the cells' lowest transitions. The index is at 633 nm, from ε∞ in a finite field, with that spectrum's dispersion.", "check_against_measurements": {"summary": "Against measurements on dense films and bulk glasses of oxides and oxynitrides, this method's mean error, and its root-mean-square error in a change, were: density 1% low and 5% (45 cases); Young's modulus 18% low and 21% (29 cases); index 1% high and 3% (34 cases); dielectric constant κ 3% low and 37% (76 cases); Tauc gap 13% low and 23% (31 cases, and 1 with no value). Over amorphous materials of all sorts, they were 1% high and 2% for 50 bond lengths, and 1% high and 13% for 53 coordination numbers. No formation energy or thermal conductivity was compared.", "properties": {"density": {"bar": "met", "least_change_taken_as_resolved": "12%"}, "Young's modulus": {"bar": "missed, with an error in a change of 21% (23% among films), against a bar of 11% and 64% for predicting no change", "least_change_taken_as_resolved": "26%"}, "refractive index": {"bar": "missed, with an error in a change of 4.1% among films, against a bar of 3.5% and 19% for predicting no change", "least_change_taken_as_resolved": "7%"}, "dielectric constant κ": {"bar": "missed, with an error in a change of 37% (45% among films), against a bar of 15% and 90% for predicting no change", "least_change_taken_as_resolved": "57%"}, "mean bond length": {"bar": "missed, with an error in a change of 2.7% among films, against a bar of 2% and 22% for predicting no change", "least_change_taken_as_resolved": "4%"}, "mean coordination number": {"bar": "missed, with an error in a change of 13% (15% among films), against a bar of 10% and 69% for predicting no change", "least_change_taken_as_resolved": "17%"}}}, "atoms_in_the_cell": {"Al": 13, "Hf": 3, "In": 7, "O": 56, "Zn": 20}, "density_g_per_cm3": 5.439, "youngs_modulus_gpa": 120.176, "mean_coordination": 4.581, "mean_bond_length_angstrom": 1.962, "formation_energy_ev_per_atom": -2.337, "static_dielectric_constant": 13.988, "refractive_index": 1.909, "bulk_modulus_gpa": 116.124, "shear_modulus_gpa": 45.263, "electronic_dielectric_constant": 3.528, "hse06_gap_between_levels_at_gamma_ev": 3.388, "failures": [], "structure_from_the_learned_potential": {"cubic_cell_side_angstrom": 10.606, "positions_angstrom": {"Al": [[0.393, 3.208, 4.741], [10.384, 8.916, 8.291], [3.457, 2.206, 9.161], [5.18, 0.645, 4.11], [5.46, 4.95, 2.243], [9.91, 9.315, 0.874], [8.125, 3.93, 0.161], [4.477, 7.804, 0.784], [2.09, 0.637, 4.433], [6.161, 5.637, 10.042], [2.165, 8.296, 5.953], [0.115, 1.776, 2.047], [4.649, 5.846, 7.057]], "Hf": [[9.902, 5.872, 2.48], [1.643, 7.922, 3.084], [8.843, 3.748, 7.432]], "In": [[3.281, 2.45, 1.862], [2.108, 10.093, 0.176], [7.352, 9.034, 9.302], [1.511, 4.925, 7.465], [9.621, 1.218, 9.453], [6.947, 5.968, 4.679], [6.673, 8.828, 5.94]], "O": [[9.05, 1.894, 2.496], [5.24, 6.286, 3.452], [8.015, 2.207, 10.596], [8.25, 10.203, 5.281], [0.032, 0.579, 0.701], [1.622, 5.447, 9.659], [8.635, 9.462, 2.108], [1.27, 2.888, 1.343], [6.685, 10.511, 0.004], [4.976, 1.438, 8.583], [2.964, 6.484, 7.278], [10.435, 0.031, 7.714], [1.119, 8.541, 9.489], [2.432, 0.76, 9.129], [9.985, 4.297, 3.741], [6.108, 0.983, 2.681], [2.82, 3.399, 8.045], [1.778, 9.512, 4.57], [5.723, 6.956, 6.255], [3.32, 8.213, 2.027], [5.062, 5.399, 8.705], [7.869, 4.824, 9.212], [6.99, 7.214, 10.237], [5.54, 1.62, 5.54], [10.115, 5.304, 7.157], [0.916, 9.09, 1.578], [7.977, 6.333, 2.729], [4.454, 4.497, 5.878], [8.189, 7.526, 5.262], [10.254, 3.142, 8.963], [3.948, 4.153, 2.766], [1.753, 4.161, 5.359], [3.934, 8.682, 9.928], [8.049, 1.772, 7.817], [3.616, 0.6, 0.934], [1.262, 6.241, 1.957], [7.467, 4.404, 6.145], [9.561, 4.623, 0.848], [3.89, 3.163, 10.553], [6.601, 4.082, 3.523], [5.225, 9.551, 4.613], [5.767, 8.564, 1.714], [2.251, 1.365, 5.99], [3.542, 1.112, 3.601], [2.672, 7.11, 4.68], [3.013, 9.293, 7.179], [10.341, 7.535, 3.672], [9.877, 2.647, 5.986], [8.922, 7.844, 8.16], [0.599, 8.108, 6.815], [6.58, 4.509, 0.821], [4.708, 6.065, 0.627], [9.297, 9.705, 9.805], [6.212, 9.772, 7.733], [0.834, 1.71, 3.717], [9.661, 7.403, 0.614]], "Zn": [[3.337, 5.255, 4.306], [6.377, 1.105, 7.138], [7.516, 7.808, 1.625], [8.855, 6.525, 9.628], [3.508, 4.957, 9.974], [9.045, 8.946, 4.031], [4.717, 8.117, 3.488], [9.258, 0.823, 6.275], [0.616, 3.929, 10.489], [6.391, 1.645, 9.828], [5.993, 3.424, 5.272], [5.262, 10.416, 1.361], [3.259, 2.949, 6.165], [4.341, 10.076, 8.446], [2.736, 7.837, 8.602], [8.272, 3.328, 3.319], [0.954, 6.938, 0.141], [7.773, 0.635, 1.799], [9.631, 7.01, 6.395], [1.733, 0.289, 7.408]]}}, "structure_relaxed_by_dft": {"cubic_cell_side_angstrom": 10.593, "positions_angstrom": {"Al": [[0.405, 3.2, 4.726], [10.371, 8.893, 8.286], [3.446, 2.208, 9.142], [5.179, 0.651, 4.108], [5.455, 4.935, 2.226], [9.887, 9.295, 0.878], [8.115, 3.927, 0.149], [4.464, 7.781, 0.787], [2.09, 0.631, 4.441], [6.151, 5.63, 10.011], [2.194, 8.246, 5.975], [0.121, 1.773, 2.037], [4.634, 5.851, 7.03]], "Hf": [[9.9, 5.862, 2.473], [1.633, 7.938, 3.099], [8.831, 3.747, 7.42]], "In": [[3.286, 2.433, 1.863], [2.08, 10.096, 0.186], [7.337, 9.029, 9.303], [1.505, 4.933, 7.446], [9.593, 1.212, 9.429], [6.94, 5.957, 4.662], [6.672, 8.824, 5.938]], "O": [[9.044, 1.882, 2.495], [5.244, 6.272, 3.43], [7.997, 2.207, 10.573], [8.243, 10.198, 5.279], [0.033, 0.591, 0.681], [1.627, 5.452, 9.636], [8.612, 9.443, 2.108], [1.276, 2.893, 1.341], [6.667, 10.507, 0.01], [4.966, 1.454, 8.565], [2.947, 6.507, 7.229], [10.417, 0.02, 7.711], [1.117, 8.534, 9.495], [2.432, 0.758, 9.123], [9.982, 4.28, 3.722], [6.093, 1.007, 2.672], [2.802, 3.407, 8.037], [1.777, 9.493, 4.598], [5.71, 6.96, 6.231], [3.298, 8.198, 2.013], [5.04, 5.408, 8.68], [7.849, 4.814, 9.184], [6.982, 7.201, 10.224], [5.514, 1.618, 5.547], [10.1, 5.308, 7.152], [0.893, 9.113, 1.618], [7.974, 6.311, 2.731], [4.451, 4.495, 5.865], [8.171, 7.521, 5.245], [10.237, 3.14, 8.944], [3.942, 4.139, 2.751], [1.757, 4.167, 5.344], [3.937, 8.661, 9.917], [8.053, 1.78, 7.796], [3.603, 0.582, 0.95], [1.269, 6.239, 1.966], [7.467, 4.403, 6.113], [9.551, 4.625, 0.831], [3.918, 3.143, 10.54], [6.585, 4.062, 3.504], [5.238, 9.545, 4.597], [5.75, 8.54, 1.717], [2.246, 1.37, 5.992], [3.54, 1.112, 3.61], [2.718, 7.112, 4.658], [3.026, 9.276, 7.183], [10.332, 7.503, 3.697], [9.884, 2.65, 5.977], [8.899, 7.839, 8.142], [0.615, 8.082, 6.825], [6.576, 4.512, 0.809], [4.697, 6.045, 0.622], [9.279, 9.688, 9.803], [6.209, 9.767, 7.728], [0.84, 1.7, 3.708], [9.658, 7.39, 0.62]], "Zn": [[3.331, 5.237, 4.278], [6.373, 1.114, 7.143], [7.493, 7.786, 1.634], [8.849, 6.516, 9.61], [3.499, 4.941, 9.97], [9.027, 8.933, 4.023], [4.683, 8.092, 3.509], [9.261, 0.829, 6.26], [0.618, 3.926, 10.463], [6.333, 1.667, 9.866], [5.986, 3.414, 5.253], [5.248, 10.384, 1.379], [3.268, 2.943, 6.155], [4.339, 10.071, 8.446], [2.741, 7.816, 8.61], [8.264, 3.312, 3.334], [0.972, 6.933, 0.152], [7.758, 0.638, 1.786], [9.624, 7.015, 6.362], [1.729, 0.274, 7.401]]}}, "run_times": ["melt and quench on the learned potential PET-MAD-S 1.6 (with VASP's single points, to correct its pressure), 6 runs (97 to 99 atoms): 2,785 to 5,234 s each on 16 vCPUs (AMD EPYC).", "r²SCAN+rVV10 relaxation in VASP, 6 runs (97 to 99 atoms): 451 to 3,749 s each on 16 vCPUs (AMD EPYC, Intel Xeon).", "r²SCAN response to a field in VASP, 4 runs (97 to 99 atoms): 1,046 to 1,882 s each on 16 vCPUs (AMD EPYC, Intel Xeon).", "r²SCAN+rVV10 force constants in VASP, 4 runs (97 to 99 atoms): 1,126 to 1,796 s each on 16 vCPUs (AMD EPYC, Intel Xeon).", "r²SCAN+rVV10 elastic constants in VASP, 6 runs (97 to 99 atoms): 1,496 to 4,586 s each on 16 vCPUs (AMD EPYC, Intel Xeon).", "HSE06 levels in VASP, 4 runs (97 to 99 atoms): 313 to 390 s each on 16 vCPUs (AMD EPYC, Intel Xeon).", "r²SCAN optical spectrum in VASP, 4 runs (97 to 99 atoms): 816 to 1,779 s each on 16 vCPUs (AMD EPYC, Intel Xeon)."]}